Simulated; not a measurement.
{"formula": "Cr2B", "space_group": "Pnma", "property": "orbital make-up of the electronic states", "method": {"name": "r²SCAN, with Löwdin's projections of the states", "program": "our DFT code", "known_error": "In our tests on 61 crystals, our DFT code and VASP agreed within 0.05 eV on a centre and 1 point on a share nine times in ten, but another choice of orbitals often changes a share by 10 to 60% of itself, and typically moves a centre by 0.1 eV, or by 0.3 for an early metal's d and 0.7 for a metal's p."}, "notes": ["Our DFT code projects the states on free atoms' orbitals, made orthogonal by Löwdin's method, and our own script averages over energy, so counts and shares are approximate.", "A shell's centre is the mean energy of the middle 80% of its filled states, over all its element's atoms, and its marks are the means around their 10% and 90% points. Its count includes its share of the bonds, so a formally empty shell has one too.", "Energies are from the Fermi level, and states are counted down to −17 eV. A shell may have gaps between its marks, so its centre is a mean and needn't be a level. Weight in a distant band can pull a mark far out, and the centre too.", "Densities of states are of both spins, and are converged to about 5%, except beside narrow peaks and in dips. Those at the Fermi level are averaged over about 0.1 eV, so beside a steep edge they take in its tail.", "The rest of the states lies in shells that aren't named, such as most elements' outer s, or in no orbital, as between the atoms. Most metals' empty p shells aren't projected on, so their neighbours' counts and shares take in part of that weight.", "The remaining notes are on the crystal's structure and ground state.", "r²SCAN puts the magnetic metals Cr, Fe and Co too low in energy beside many of their compounds, so one that has been made can seem unstable, most of all where that element is among its competing phases.", "r²SCAN can give a metal moments that are too large, or that the real one lacks, and can choose the wrong order."], "values": {"filled_shells": {"Cr 3d": {"electrons_per_atom": 5.1, "centre_eV": -2.77, "lower_mark_eV": -5.7, "upper_mark_eV": -0.8}, "B 2p": {"electrons_per_atom": 2.6, "centre_eV": -4.08, "lower_mark_eV": -6.3, "upper_mark_eV": -2.0}}, "states_at_the_fermi_level_per_eV_per_atom": 0.67, "mean_states_per_eV_per_atom_in_ranges_from_the_fermi_level": {"−1.5 to 0 eV": 0.45, "−0.3 to 0 eV": 0.64, "0 to 0.3 eV": 0.72, "0 to 1.5 eV": 1.13}, "shares_at_the_fermi_level_percent": {"Cr 3d": 92, "B 2p": 5, "the rest": 2}, "states_at_the_fermi_level_per_eV_per_atom_of_its_element": {"Cr 3d": 0.93, "B 2p": 0.1}}, "structure": {"cell": {"a": 5.698, "b": 2.885, "c": 6.949}, "sites": [["Cr", "4c", 0.029, 0.25, 0.1692], ["Cr", "4c", 0.1426, 0.25, 0.5591], ["B", "4c", 0.2595, 0.25, 0.855]], "relaxed_in": "r²SCAN", "starting_structure": "a calculated one from the Alexandria database"}, "ground_state": {"method": "r²SCAN", "program": "our DFT code", "energy_above_hull_meV_per_atom": 135, "magnetic_order": "antiferromagnetic"}, "notes_on_the_results": {"notes": ["Within 1.5 eV of the Fermi level the density of states, per eV and atom and averaged over about 0.1 eV, is highest (1.68) at +1.45 eV. Within 1.5 eV of the Fermi level it is lowest (0.22) at −0.65 eV.", "The remaining notes are on the crystal's structure and ground state.", "Another structure of this formula, one from the Materials Project in space group Fddd, lies 76 meV per atom below the crystal."]}, "run_times": {"this_property": ["Our DFT code, r²SCAN single point with density of states (12 atoms, 360 k-points, 2,760-point k-mesh for the density of states, spin-polarised): 2.4 min on 16 vCPUs (AMD EPYC)."]}}